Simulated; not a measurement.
{"material": "amorphous SiO₂/largely crystalline HfO₂ with an oxide layer of 75% Dy and 25% Sr", "family": "dipole layers between amorphous silica and largely crystalline hafnia", "design": {"dopant": "Dy", "codopant": "Sr", "share": 25}, "added_cations_1e14_per_cm2": {"Dy": 5.44, "Sr": 1.81}, "method": "Learned potentials made this structure. NEP89 quenched the two films, and PET-MAD relaxed them, and then, with every mass set to 25 u, melted the middle of the stack at 5000 K, held it at 3200 K for 4.5 ps, cooled it to 1400 K in 9 ps and then to 100 K, and relaxed it. r²SCAN in our DFT code at 500 eV (PAW, Γ point, dipole correction) then relaxed it for up to 12 steps, towards 0.12 eV/Å. Atoms tagged 0 stayed where the potentials put them, and those tagged 2 moved as one body. The undoped stacks' and crystalline oxides' values were calculated beforehand in our DFT code, with the same PAW files. A threshold shift is the vacuum step of a blank, which is the same stack with a layer of HfO₂, less this stack's. The learned potential is poor for open 4f shells, so it melted Y in place of Dy, and only the DFT relaxation tells the two apart. There Dy is trivalent, with its 4f electrons held in the core, so their levels are left out of the gap.", "check_against_measurements": "This method missed its check: for six elements, differences between mean shifts were 0.32 V off, where 0.25 was allowed and predicting no change gives 0.44. That supports a large change's direction, and not its size. The other quantities are unchecked. Measured with Dy alone, in other stacks: about −0.25 V from a 1 nm cap, of which an unknown share reached the interface (Van Elshocht et al., Journal of Vacuum Science and Technology B 27, 209, 2009). Measured with Sr alone, in other stacks: the most negative of five caps of unknown dose (Kirsch et al., Applied Physics Letters, 2008), whose shifts were 0.25 to 0.6 V in size (Sivasubramani et al., VLSI Symposium 2007).", "limits": "There is no silicon channel, gate metal or fixed charge, and the layer was put at the interface by hand. The potentials have no explicit long-range electrostatics. PET-MAD's energies favour large dipoles more than r²SCAN's do, so it probably exaggerates differences between layers. The slab's free faces can set its gap. The melt's height is fixed by an assumed volume for each oxide, which the added thickness mostly repeats.", "note": "This is one small glass. Its step scatters from glass to glass by 0.6 to 1.2 V, depending on the layer, so only the mean of many is a prediction. A state's shares are as our DFT code divides it among the atoms, and another division would give other shares.", "caution": "Some of these results are doubtful; see the notes after them.", "zero_of_the_shifts": "The blank only adds HfO₂ to HfO₂, which should shift nothing, yet its vacuum step lies 0.26 ± 0.05 V from that of the stack with no layer, for an unknown cause. So the zero of these shifts is unsure by about that much, and those from the blank were mostly more negative than the measured ones.", "threshold_shift_of_all_cells_V": {"mean": -0.654, "standard_error": 0.077, "cells": 128, "mean_from_the_stack_with_no_layer": -0.39}, "r2SCAN": {"vacuum_step_hafnia_less_silica_eV": -1.627, "slab_gap_eV": 4.169, "highest_filled_state_shares": {"Si": 0.02, "O": 0.96, "Hf": 0.0, "Dy": 0.01, "Sr": 0.0}, "lowest_empty_state_shares": {"Si": 0.0, "O": 0.39, "Hf": 0.61, "Dy": 0.0, "Sr": 0.0}, "threshold_shift_V": -0.214, "largest_force_left_eV_per_angstrom": 0.041, "dopants": {"Dy": {"effective_coordination_number": 5.4, "oxygen_bond_angstrom": 2.279, "share_of_its_oxygens_on_Si": 0.45, "share_of_its_oxygens_on_Hf": 0.59}, "Sr": {"effective_coordination_number": 4.7, "oxygen_bond_angstrom": 2.472, "share_of_its_oxygens_on_Si": 0.8, "share_of_its_oxygens_on_Hf": 0.5}}, "Si_O_Si_bridges": 41, "oxygens_on_one_Si": 15, "O_O_bonds": 0}, "structure_from_the_learned_potentials": {"cell_angstrom": [10.5, 10.5, 29.0], "elements": "Si O O O O Si Si O O O Si O Si O O Si Si O Si Si O O O O O O O Si O O Si O O O O O O O Si O Si Si O O Si O Si O O O O Si O O O O Si O O O Si O O Si O O Si O O Si Si Si O O O O Hf O O Hf Hf O O O O O Hf O O O O O Hf O O O Hf O O O O O O Hf O O Hf Hf Hf O O O O O Hf O O Hf Hf Hf O O Hf O O Hf O O O O Hf Hf O O Hf O Hf O Hf Hf O Hf Hf O Dy O Sr O Dy O O O Dy O Sr O O Dy Dy O O Dy O", "tags": "1111101001001000110101010100110100111100100110101001001000011110010110111121112112111211121211222122111121221212211111122222212121221122221222221111111111111111111", "positions_angstrom": [[4.727, 2.286, 10.832], [8.032, 9.729, 12.441], [2.623, 8.805, 10.099], [8.52, 8.333, 17.143], [3.339, 7.206, 14.231], [1.683, 9.349, 5.806], [9.206, 6.877, 9.545], [3.358, 4.165, 8.402], [4.925, 0.256, 5.564], [8.35, 8.099, 10.202], [9.61, 0.079, 5.99], [5.833, 0.377, 8.03], [3.11, 0.732, 12.981], [0.012, 7.313, 8.682], [5.95, 8.423, 5.234], [5.747, 9.278, 8.3], [7.707, 1.77, 9.86], [0.162, 4.295, 12.283], [7.364, 8.308, 6.078], [4.627, 3.608, 15.581], [2.105, 6.207, 7.65], [2.333, 1.424, 14.189], [8.967, 1.576, 5.812], [1.792, 8.642, 12.419], [4.511, 8.769, 7.355], [5.309, 8.74, 9.758], [7.072, 8.589, 7.662], [4.584, 9.181, 5.761], [7.725, 0.542, 14.888], [2.052, 0.509, 11.786], [1.116, 0.447, 8.111], [4.473, 3.917, 13.992], [8.209, 4.13, 6.503], [3.106, 8.949, 5.083], [9.149, 8.789, 14.598], [3.806, 9.825, 13.541], [6.086, 1.731, 10.148], [8.281, 0.226, 10.021], [8.014, 2.541, 6.734], [8.266, 6.064, 8.403], [9.451, 7.792, 15.869], [0.682, 6.831, 7.278], [0.907, 7.991, 6.2], [10.317, 9.453, 11.302], [8.741, 9.493, 10.968], [1.533, 2.036, 8.096], [3.2, 8.334, 13.095], [8.243, 2.182, 8.306], [1.41, 4.946, 9.834], [2.145, 10.183, 7.118], [6.48, 2.259, 6.327], [1.461, 9.626, 11.018], [10.131, 0.107, 7.548], [10.202, 5.732, 6.622], [6.873, 5.262, 12.918], [7.892, 6.78, 5.909], [8.597, 5.654, 6.853], [3.987, 2.076, 7.136], [8.492, 9.428, 5.671], [9.894, 6.205, 10.915], [0.847, 5.373, 11.312], [3.784, 6.445, 9.723], [8.258, 2.653, 11.08], [5.31, 1.259, 6.768], [0.48, 10.253, 5.112], [3.518, 2.009, 9.794], [3.064, 2.584, 8.334], [1.08, 0.083, 9.649], [4.279, 7.777, 11.912], [2.675, 5.5, 8.969], [3.968, 7.976, 10.298], [8.723, 10.163, 13.876], [0.103, 2.683, 19.463], [6.262, 3.504, 15.727], [1.979, 9.28, 22.103], [8.672, 3.337, 14.118], [7.25, 9.364, 18.592], [2.477, 8.096, 18.576], [8.978, 9.28, 22.102], [3.841, 9.554, 18.332], [1.719, 6.657, 19.773], [3.729, 8.954, 23.916], [3.638, 2.783, 20.083], [9.876, 0.778, 13.703], [0.259, 0.648, 16.296], [1.975, 1.307, 21.902], [1.955, 1.739, 16.192], [0.247, 5.319, 20.315], [3.688, 5.674, 20.137], [5.478, 4.028, 22.102], [7.263, 5.327, 20.276], [8.979, 4.032, 22.105], [5.718, 6.607, 19.821], [7.144, 0.077, 20.274], [3.728, 1.261, 23.856], [0.227, 6.513, 23.866], [3.73, 10.393, 22.385], [8.936, 2.755, 17.282], [7.228, 6.512, 23.861], [1.979, 4.032, 22.1], [0.343, 0.225, 20.197], [5.331, 8.32, 18.888], [2.225, 0.408, 18.01], [5.476, 1.61, 19.727], [0.231, 3.702, 23.915], [9.118, 5.246, 18.152], [5.478, 7.807, 23.492], [0.227, 10.395, 22.386], [0.163, 3.941, 17.852], [7.227, 3.702, 23.917], [7.32, 2.575, 19.644], [0.227, 8.955, 23.915], [8.976, 1.308, 21.905], [3.746, 0.183, 20.166], [3.735, 4.254, 18.506], [4.012, 2.125, 15.961], [3.76, 4.732, 16.418], [9.348, 1.974, 15.434], [9.043, 6.42, 19.775], [8.978, 7.808, 23.492], [8.979, 6.559, 21.908], [3.73, 6.512, 23.864], [5.478, 2.556, 23.491], [5.476, 1.307, 21.905], [0.228, 1.262, 23.858], [1.993, 1.591, 19.735], [7.226, 8.953, 23.916], [0.018, 7.783, 19.479], [5.476, 6.555, 21.908], [2.121, 2.928, 17.999], [8.978, 2.556, 23.491], [1.977, 7.809, 23.496], [1.779, 5.504, 18.088], [7.548, 7.798, 19.782], [0.229, 5.147, 22.393], [5.479, 9.278, 22.1], [3.729, 5.145, 22.39], [7.229, 1.26, 23.862], [8.98, 1.47, 19.794], [7.229, 5.144, 22.39], [1.977, 6.559, 21.911], [1.978, 2.556, 23.488], [7.23, 10.394, 22.388], [3.728, 3.702, 23.916], [4.246, 5.491, 12.536], [8.844, 0.108, 18.366], [10.485, 1.998, 11.731], [0.536, 7.978, 16.367], [7.129, 3.984, 17.811], [3.816, 8.999, 16.443], [2.16, 5.911, 12.045], [9.247, 6.313, 15.292], [0.277, 9.555, 18.023], [4.42, 1.477, 12.274], [5.357, 0.164, 15.466], [5.665, 0.213, 18.063], [5.466, 5.506, 18.236], [6.618, 3.263, 13.187], [8.98, 5.377, 13.382], [4.957, 3.794, 11.321], [5.228, 2.933, 18.229], [2.629, 7.104, 16.348], [0.585, 3.234, 15.931]]}, "structure_after_r2SCAN": {"cell_angstrom": [10.5, 10.5, 29.0], "elements": "Si O O O O Si Si O O O Si O Si O O Si Si O Si Si O O O O O O O Si O O Si O O O O O O O Si O Si Si O O Si O Si O O O O Si O O O O Si O O O Si O O Si O O Si O O Si Si Si O O O O Hf O O Hf Hf O O O O O Hf O O O O O Hf O O O Hf O O O O O O Hf O O Hf Hf Hf O O O O O Hf O O Hf Hf Hf O O Hf O O Hf O O O O Hf Hf O O Hf O Hf O Hf Hf O Hf Hf O Dy O Sr O Dy O O O Dy O Sr O O Dy Dy O O Dy O", "tags": "1111101001001000110101010100110100111100100110101001001000011110010110111121112112111211121211222122111121221212211111122222212121221122221222221111111111111111111", "positions_angstrom": [[4.779, 2.246, 10.765], [8.062, 9.695, 12.397], [2.598, 8.72, 10.01], [8.72, 8.215, 16.916], [3.445, 7.122, 14.087], [1.683, 9.349, 5.806], [9.214, 6.855, 9.541], [3.358, 4.165, 8.402], [4.925, 0.256, 5.564], [8.34, 8.067, 10.186], [9.61, 0.079, 5.99], [5.833, 0.377, 8.03], [3.164, 0.712, 12.864], [0.012, 7.313, 8.682], [5.95, 8.423, 5.234], [5.747, 9.278, 8.3], [7.751, 1.746, 9.845], [0.246, 4.226, 12.21], [7.364, 8.308, 6.078], [4.778, 3.477, 15.355], [2.105, 6.207, 7.65], [2.345, 1.519, 13.959], [8.967, 1.576, 5.812], [1.818, 8.57, 12.361], [4.511, 8.769, 7.355], [5.314, 8.754, 9.753], [7.072, 8.589, 7.662], [4.584, 9.181, 5.761], [7.923, 0.438, 14.854], [2.132, 0.419, 11.677], [1.116, 0.447, 8.111], [4.608, 3.83, 13.784], [8.209, 4.13, 6.503], [3.106, 8.949, 5.083], [9.401, 8.743, 14.407], [3.802, 9.8, 13.472], [6.144, 1.657, 10.141], [8.36, 0.218, 10.003], [8.014, 2.541, 6.734], [8.266, 6.064, 8.403], [9.656, 7.704, 15.648], [0.682, 6.831, 7.278], [0.907, 7.991, 6.2], [10.342, 9.348, 11.254], [8.772, 9.456, 10.93], [1.533, 2.036, 8.096], [3.24, 8.293, 13.015], [8.243, 2.182, 8.306], [1.39, 4.924, 9.778], [2.145, 10.183, 7.118], [6.48, 2.259, 6.327], [1.478, 9.546, 10.966], [10.131, 0.107, 7.548], [10.202, 5.732, 6.622], [6.91, 5.237, 12.755], [7.892, 6.78, 5.909], [8.597, 5.654, 6.853], [3.987, 2.076, 7.136], [8.492, 9.428, 5.671], [9.918, 6.168, 10.903], [0.908, 5.34, 11.277], [3.831, 6.417, 9.684], [8.288, 2.644, 11.064], [5.31, 1.259, 6.768], [0.48, 10.253, 5.112], [3.542, 1.967, 9.765], [3.064, 2.584, 8.334], [1.063, 0.053, 9.635], [4.32, 7.784, 11.835], [2.675, 5.5, 8.969], [3.978, 7.956, 10.236], [8.875, 10.118, 13.769], [0.321, 2.625, 19.273], [6.407, 3.399, 15.505], [2.181, 9.213, 21.769], [8.735, 3.311, 14.011], [7.433, 9.296, 18.283], [2.669, 8.057, 18.322], [9.18, 9.213, 21.767], [4.041, 9.496, 18.029], [1.904, 6.608, 19.482], [3.932, 8.887, 23.581], [3.84, 2.712, 19.817], [9.962, 0.781, 13.516], [0.432, 0.603, 16.063], [2.177, 1.24, 21.567], [2.093, 1.718, 15.971], [0.425, 5.248, 19.966], [3.887, 5.612, 19.844], [5.68, 3.961, 21.767], [7.458, 5.26, 19.924], [9.181, 3.965, 21.771], [5.906, 6.547, 19.5], [7.342, 0.016, 19.946], [3.93, 1.194, 23.522], [0.43, 6.446, 23.532], [3.932, 10.326, 22.051], [9.12, 2.62, 17.209], [7.431, 6.445, 23.527], [2.182, 3.965, 21.766], [0.551, 0.145, 19.864], [5.521, 8.259, 18.588], [2.431, 0.35, 17.708], [5.67, 1.53, 19.42], [0.433, 3.635, 23.58], [9.295, 5.205, 17.834], [5.68, 7.74, 23.157], [0.43, 10.328, 22.052], [0.349, 3.908, 17.683], [7.429, 3.635, 23.582], [7.482, 2.521, 19.39], [0.43, 8.888, 23.58], [9.178, 1.241, 21.57], [3.945, 0.11, 19.864], [3.923, 4.174, 18.257], [4.172, 1.98, 15.7], [3.895, 4.582, 16.185], [9.486, 1.945, 15.278], [9.225, 6.394, 19.441], [9.18, 7.741, 23.158], [9.182, 6.492, 21.573], [3.932, 6.445, 23.529], [5.68, 2.489, 23.157], [5.678, 1.24, 21.571], [0.43, 1.195, 23.524], [2.188, 1.519, 19.446], [7.429, 8.886, 23.582], [0.219, 7.729, 19.205], [5.678, 6.488, 21.574], [2.296, 2.876, 17.77], [9.181, 2.49, 23.156], [2.18, 7.742, 23.161], [1.976, 5.45, 17.817], [7.72, 7.746, 19.494], [0.431, 5.08, 22.058], [5.682, 9.211, 21.765], [3.932, 5.078, 22.056], [7.431, 1.194, 23.528], [9.16, 1.431, 19.422], [7.431, 5.077, 22.055], [2.179, 6.492, 21.576], [2.181, 2.49, 23.153], [7.432, 10.328, 22.054], [3.93, 3.636, 23.581], [4.393, 5.466, 12.407], [9.046, 0.006, 18.065], [10.608, 1.962, 11.538], [0.734, 7.863, 16.147], [7.305, 3.932, 17.581], [4.032, 8.887, 16.175], [2.25, 5.865, 11.953], [9.376, 6.247, 15.07], [0.491, 9.493, 17.759], [4.5, 1.423, 12.194], [5.548, 0.058, 15.194], [5.853, 0.149, 17.753], [5.632, 5.453, 17.919], [6.732, 3.208, 12.988], [9.032, 5.325, 13.2], [5.019, 3.765, 11.177], [5.409, 2.863, 17.945], [2.807, 7.0, 16.166], [0.694, 3.204, 15.76]]}, "notes_on_the_results": {"known_limit": "Where our DFT code holds a lanthanide's 4f shell in the core, it uses pslibrary's PAW files with an added f projector. That projector was set by agreement with VASP, so a repeat in VASP isn't wholly independent. "}, "run_times": ["melt and quench of 2 cells with the learned potential PET-MAD, 64 runs (163 atoms): 3,008 to 5,317 s each on 4 vCPUs (AMD EPYC, Intel Xeon).", "r²SCAN relaxation in our DFT code, 128 runs (163 atoms): 132 to 800 s each on 16 vCPUs (AMD EPYC, Intel Xeon).", "HSE06 single point in our DFT code, 4 runs (163 atoms): 485 to 1,202 s each on 16 vCPUs (AMD EPYC, Intel Xeon)."]}